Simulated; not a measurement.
{"formula": "Ti6AgIn5", "space_group": "Cmmm", "property": "magnetic ground state among collinear orders", "method": {"name": "r²SCAN", "program": "dft", "known_error": "On metals with no moment on V to Ni or in an f shell in our tests, it told rightly whether a magnet has a net moment or is an antiferromagnet in 4 of 7, gave moments to 7 of 18 that have no magnetic order, and made weak magnets' moments several times too large. Its competing phases and elements may have used any of our builds. Put on one zero, their energies agreed within 0.13 meV per atom in nine of ten, but about one magnetic run in fifty ended in another state."}, "notes": ["The moments are spins alone, and a site's is that within a sphere whose radius is about 0.4 of its atom's shortest bond.", "A label such as Ti1 counts that element's sites, in the structure's order.", "r²SCAN can give a metal moments that are too large, or that the real one lacks, and can choose the wrong order."], "caution": "Some of these results are doubtful; see the notes after them.", "structure": {"cell": {"a": 4.185, "b": 12.563, "c": 8.664}, "sites": [["Ti", "4k", 0, 0, 0.2484], ["Ti", "8n", 0, 0.3343, 0.246], ["Ag", "2b", 0.5, 0, 0], ["In", "2c", 0.5, 0, 0.5], ["In", "4i", 0, 0.1603, 0], ["In", "4j", 0, 0.1669, 0.5]], "relaxed_in": "r²SCAN", "starting_structure": "a calculated one from the Alexandria database"}, "values": {"magnetic_order": "antiferromagnetic", "kind_of_order_is_decided_in_this_method": true, "net_moment_μB_per_formula_unit": 0.0, "site_moments_μB": {"Ti1": [1.07, -1.07], "Ti2": [1.09, -1.09]}, "list_of_orders": [{"order": "the ground state's order (spins opposed in none of the Ti1–Ti2 pairs at 2.95 Å, none of the Ti2–Ti2 pairs at 2.96 Å, all at 4.29 Å and all of the Ti1–Ti1 pairs at 4.34 Å)", "energy_meV_per_magnetic_atom": -31}, {"order": "spins opposed in none of the Ti1–Ti2 pairs at 2.95 Å, none of the Ti2–Ti2 pairs at 2.96 Å, all at 4.29 Å and half of the Ti1–Ti1 pairs at 4.34 Å", "energy_meV_per_magnetic_atom": -17.5}, {"order": "spins opposed in none of the Ti1–Ti2 pairs at 2.95 Å, all of the Ti2–Ti2 pairs at 2.96 Å, all at 4.29 Å and all of the Ti1–Ti1 pairs at 4.34 Å", "energy_meV_per_magnetic_atom": -12.7}, {"order": "parallel spins", "energy_meV_per_magnetic_atom": 0}, {"order": "spins opposed in all of the Ti1–Ti2 pairs at 2.95 Å, none of the Ti2–Ti2 pairs at 2.96 Å, all at 4.29 Å and all of the Ti1–Ti1 pairs at 4.34 Å (0.5 to 0.9 μB on Ti)", "energy_meV_per_magnetic_atom": 21}]}, "ground_state": {"method": "r²SCAN", "program": "dft", "energy_above_hull_meV_per_atom": 0}, "notes_on_the_results": {"notes": ["By their coarse meshes of k-points, the list's energies can be several meV off.", "Spins are parallel out to 4.20 Å, and opposed in all of the Ti2–Ti2 pairs at 4.26 Å and in all of the Ti1–Ti1 pairs at 4.30 Å. The spins form alternating (001) layers, 4.4 Å apart.", "This is the lowest state found from 35 collinear starts. The list's distances and energies, per Ti, are from rougher runs with fewer k-points, on the structure relaxed from parallel spins. With the two compared states relaxed and with the full k-points, this state lies 32 meV per Ti below parallel spins. The list leaves out further states, from −10.6 up."]}}